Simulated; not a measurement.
{"formula": "Ba2Sr3Au2", "space_group": "C2/m", "property": "magnetic moments under pressure", "method": {"name": "r²SCAN, from cells of slightly less and more volume with the shape and atoms relaxed, at 0 K", "program": "dft", "known_error": "In our tests of r²SCAN on three strongly magnetic metals, the net moment's fall with pressure was within 12% of the measured one in two of them, but three times too small in YFe₂, and in 29 crystals whose d ln m/d ln V was 1 or more, another meta-GGA found no magnetic order in half, and typically differed by a factor of two in the rest."}, "notes": ["The values leave out spin–orbit coupling.", "The remaining notes are on the crystal's structure and ground state.", "r²SCAN can give a metal moments that are too large, or that the real one lacks, and can choose the wrong order."], "caution": "Some of these results are doubtful; see the notes after them.", "values": {"log_moment_slope_with_log_volume": -0.57, "hydrostatic_bulk_modulus_GPa": null}, "structure": {"cell": {"a": 14.618, "b": 4.353, "c": 10.779, "beta": 119.84}, "sites": [["Ba", "4i", 0.3229, 0, 0.2042], ["Sr", "2a", 0, 0, 0], ["Sr", "4i", 0.1206, 0, 0.424], ["Au", "4i", 0.3321, 0, 0.753]], "relaxed_in": "r²SCAN", "starting_structure": "a calculated one from the Alexandria database"}, "ground_state": {"method": "r²SCAN", "program": "dft", "energy_above_hull_meV_per_atom": 15, "magnetic_order": "ferromagnetic", "kind_of_order_is_decided_in_this_method": false}, "notes_on_the_results": {"notes": ["With 2% less and more volume (steps of 0.02 in ln V), and the shape and atoms relaxed, in the same magnetic order, the pressure changes by +0.34 and −0.32 GPa, which is a bulk modulus of 16.5 GPa. Each 1% of volume changes a by 0.46%, b by 0.20% and c by 0.44%, and the angles too. Since layers, chains and molecules are too easily squeezed without dispersion forces, that modulus can't be trusted, and nor can a slope per GPa, so neither counts as a result.", "The integral of the spin density's size, which is 0.24 μB per atom, changes by +1.04% when squeezed and by −1.24% when stretched, so d ln m/d ln V is −0.57. The net moment changes by −0.004 and +0.003 μB per formula unit.", "The remaining notes are on the crystal's structure and ground state.", "The magnetic order is undecided, since no order with opposed spins was tried."]}, "run_times": {"this_property": ["r²SCAN relaxation in a fixed cell, 9 runs (7 atoms, 300 k-points, spin-polarised): from 39 s (1 step) to 82 s (3 steps) on 16 vCPUs, summing to 9.8 min."]}}